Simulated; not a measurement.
{"formula": "Au4Sb", "space_group": "I4/m", "property": "optical response and colour of a metal", "method": {"name": "r²SCAN", "program": "dft", "known_error": "In our tests on 21 metals, its reflectance near 633 nm missed the measured one by 4 percentage points in the median, but by 19 to 28 in copper, TiN and AuAl₂, and in an earlier test by 38 in VN."}, "notes": ["The spectrum is that of independent particles, without local fields or spin–orbit coupling. The free electrons' damping isn't calculated, but taken as 0.1 eV. The transitions between bands are smeared by 0.1 eV, and their lifetimes, which would smooth peaks and dips, are left out.", "A reflectance is a flat surface's at normal incidence, and the colour is that of its mirror reflection in daylight. They and ε are means over polarisations. The film is free-standing and has that mean ε, and the sunlight is AM1.5G. The sphere is far smaller than the wavelength, and a value for a range is a mean over photon energy.", "r²SCAN puts the filled d bands of Au too high, so any transitions from them begin too low, in a true metal by some tenths of an eV.", "The lowest plasmon is taken as the first energy at which ε₁ rises through zero with an ε₂ under 2, or under 5 if that zero is sharp."], "structure": {"cell": {"a": 6.841, "c": 4.067}, "sites": [["Au", "8h", 0.1922, 0.3945, 0], ["Sb", "2a", 0, 0, 0]], "relaxed_in": "r²SCAN", "starting_structure": "a calculated one from the Alexandria database"}, "values": {"unscreened_plasma_energy_of_free_electrons_eV": 5.64, "polarisation_of_plasmon_and_onset": "none, as they are those of the mean ε", "lowest_plasmon_eV": null, "interband_onset_eV": null, "reflectance_percent": {"450 nm": 65, "550 nm": 70, "633 nm": 72, "650 nm": 72}, "permittivity_at_633_nm": {"ε1": -17, "ε2": 24}, "interband_ε2": {"0.5 eV": 79, "0.75 eV": 68, "1 eV": 60, "1.25 eV": 49, "1.5 eV": 37, "2 eV": 23, "3 eV": 10, "5 eV": 5.8}, "plasmonic_quality_−ε1/ε2_at_633_nm": 0.7, "colour_CIELAB": {"L*": 87, "a*": -1, "b*": 4, "C*": 4}, "sunlight_absorbed_by_an_opaque_piece_percent": 28, "daylight_through_a_10_nm_film_percent": 19, "width_of_hyperbolic_range_eV": 0.0, "absorption_of_a_small_sphere_in_water_um2_per_um3": {"400 to 700 nm": 15, "700 to 1350 nm": 2.9}, "mean_interband_ε2_from_800_to_2500_nm": 58}, "ground_state": {"method": "r²SCAN", "program": "dft", "energy_above_hull_meV_per_atom": 107, "magnetic_order": "none"}, "notes_on_the_results": {"notes": ["The mean ε₁ first rises through zero at 11.63 eV, but with an ε₂ of 2.0 that is too damped to count as a plasmon. With such a loss a zero counts only if its width is under a fifth of its energy, and this one's width is more than that energy. The mean ε has no plasmon up to 22 eV.", "The mean ε₂ of the transitions between bands is already over 1 at 0.3 eV, the lowest energy that is looked at, so no onset is given.", "The absorption of a small sphere of it in water has no strong, clear peak between 0.5 and 5 eV, but rises to 85 μm² per μm³ by 5 eV. The sphere's plasmon needs ε₁ near −3.5 and a small ε₂."]}, "run_times": {"this_property": ["r²SCAN single point with independent-particle optics (5 atoms, 768 k-points, 384-point k-mesh for the optics, 75 bands, k·p interpolation between the k-points): 37 s on 4 vCPUs (AMD EPYC)."]}}